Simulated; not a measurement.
{"property": "XPS core-level shifts at a defect", "host": "monoclinic ZrO₂", "formula": "ZrO2", "space_group": "P2_1/c", "defect": "C on a site of O", "symbol": "C_O(-2)", "charge": -2, "series": ["Core-level shifts of C in monoclinic ZrO₂", "Core-level shifts of the host's atoms around a guest on a site of O in monoclinic ZrO₂"], "method": "Every value is calculated by DFT, and not measured, in the plane-wave PAW program VASP 6.6.1. The cell has 144 sites, on a lattice from r²SCAN in our DFT code, with one mean-value k-point, a cutoff of 410 eV and the PAW files C, O and Zr_sv. The start is the lowest state of this charge in an earlier search of many sites, shapes and spins, in r²SCAN and HSE06. Its relaxation is in the meta-GGA r²SCAN, as a closed shell. That state's bonds, charges and core levels are used to choose at most three atoms, within 5.5 Å of the defect. On that structure, r²SCAN, the screened hybrid HSE06 and the GGA PBEsol give each one's binding energy as the difference of two total energies (ΔSCF), without and with a whole core hole. Its electron leaves the cell, the valence electrons relax, and the atoms and the other core electrons are held. The hole has no spin, and there is no spin–orbit coupling. Such an energy holds a constant of the PAW file, so only its shift is given, from a reference in the same supercell. Our own code aligns each cell with the perfect one by its far atoms' core levels, and takes out the potential of a charged defect's images, as Kumagai and Oba's point charges (Phys. Rev. B 89, 195205) in the crystal's calculated static permittivity. Bader charges are from critic2, with the smooth valence density summed in the whole density's basins, so they can differ from all-electron ones. The warm-ups start from neutral atoms' density, which in a charged cell draws a harmless warning from VASP's mixer (BRMIX).", "definitions": "A positive shift is to a higher binding energy. It's that between two peaks of one sample, with one Fermi level, in the limit of few defects. A defect that moves the Fermi level also moves all the peaks together, which isn't counted. A charged defect's own potential is counted, with no screening by free carriers or by a nearby defect of the other sign. The initial-state part is from the Kohn–Sham core level in the ground state, and the screening part is the rest, which is negative where the electrons screen the hole better than at the reference. The final state is the one that an SCF with a closed shell reached, and there are no satellites, widths or intensities. Few atoms lie beside a dilute defect, so a shift doesn't show that its peak could be seen. A small v is a vacancy.", "lab_check": "This method missed its lab check, whose mark was a mean miss of 25%. On 36 shifts of a host's atom with one or two known bonds changed, r²SCAN's mean miss was 0.63 eV, or 56% of the measured shifts' mean size (59% in HSE06 and 52% in PBEsol). Of the 34 that were measured at 0.3 eV or more, it gave 33 the right sign and 1 almost no shift, but it gave the smaller shift of Si–H in silicon the wrong sign. All are lines of O, C, Si, Ge or As, so no metal's line was checked, and none was measured at a lone defect in a bulk crystal. They are of the same bond at a surface, at an interface or in a film, where its strain, screening and charge differ. Our shift was too large in 13 of the 14 where our defect was charged (mostly O–H), and too small in 15 of the 22 where it was neutral. On 6 shifts between two forms of a guest, mostly in heavily doped or implanted samples, r²SCAN's mean miss was 2.55 eV (89%), with every sign right. Most of that miss is from two shifts in SiO₂ between forms of opposite charge, which it made about 2.5 times too large.", "known_error": "In our tests in r²SCAN, a cell about twice as large moved 35 shifts at 16 charged defects by a mean 0.02 eV (1.5% of their mean size) and at most 0.08, and 12 shifts at 6 neutral ones by a mean 0.04 eV (6%) and at most 0.15, at a deep defect in silicon. A cutoff of 600 eV with harder PAW files for the light elements moved 20 shifts by a mean 0.01 eV (0.7%). Like atoms' core levels in the perfect cells differ by up to 0.04 eV, and mostly by under 0.01, so a shift of under 0.1 eV means little. Searching 61 defects again, with three times the random moves, found a lower state at 7 of their 183 stable charges (4%).", "lines": [{"line": "C 1s", "atom": "C1", "which": "the defect's own C", "neighbours_in_r²SCAN": "4 Zr at 2.12 to 2.17 Å and 3 O at 2.64 to 2.73 Å", "Bader_charge_in_r²SCAN_e": -1.78, "against": "the line of C_i(+4) in the same crystal", "note": "With the hole in the reference the lowest empty level lies only 0.03 eV in r²SCAN and 0.03 eV in PBEsol above the highest filled one, at this k-point. So some charge may have fallen towards that hole, or another final state may lie close by, and this shift is less sure.", "shift_eV": {"r²SCAN": -12.02, "HSE06": -12.5, "PBEsol": -11.09}, "agreement_between_methods": "The three methods agree on the sign. They span 1.41 eV, or 12% of their mean size.", "parts_in_r²SCAN_eV": {"initial_state": -10.4, "screening": -1.62}, "alignment_and_images_included_in_r²SCAN_eV": -1.01, "reference_sites_in_r²SCAN": [{"neighbours": "3 O at 1.28 to 1.29 Å and 3 Zr at 2.48 to 2.87 Å", "Bader_charge_e": 2.27}]}, {"line": "Zr 3d", "atom": "Zr3", "which": "the Zr whose bonds the defect changes most, or one of several such, which is on or near a site of its own, 2.1 Å from the nearest part of the defect", "neighbours_in_r²SCAN": "6 O at 2.09 to 2.30 Å and 1 C at 2.12 Å", "Bader_charge_in_r²SCAN_e": 2.49, "against": "the line of Zr in the perfect crystal", "shift_eV": {"r²SCAN": -1.5, "HSE06": -1.6, "PBEsol": -1.38}, "agreement_between_methods": "The three methods agree on the sign. They span 0.22 eV, or 15% of their mean size.", "parts_in_r²SCAN_eV": {"initial_state": -1.12, "screening": -0.38}, "alignment_and_images_included_in_r²SCAN_eV": -0.3, "reference_sites_in_r²SCAN": [{"neighbours": "7 O at 2.05 to 2.27 Å", "Bader_charge_e": 2.66}]}, {"line": "O 1s", "atom": "O6", "which": "of the O at and around the defect, the one with the largest initial-state shift, which is on or near a site of its own, 2.6 Å from the nearest part of the defect", "neighbours_in_r²SCAN": "3 Zr at 2.01 to 2.19 Å", "Bader_charge_in_r²SCAN_e": -1.29, "against": "the line of O on the same kind of site in the perfect crystal", "shift_eV": {"r²SCAN": -0.64, "HSE06": -0.68, "PBEsol": -0.6}, "shift_from_the_mean_line_of_all_its_sites_eV": {"r²SCAN": -0.87, "HSE06": -0.93, "PBEsol": -0.82}, "agreement_between_methods": "The three methods agree on the sign. They span 0.08 eV, or 13% of their mean size.", "parts_in_r²SCAN_eV": {"initial_state": -0.56, "screening": -0.08}, "alignment_and_images_included_in_r²SCAN_eV": -0.29, "reference_sites_in_r²SCAN": [{"share": 0.5, "neighbours": "4 Zr at 2.15 to 2.27 Å", "Bader_charge_e": -1.36, "shift_from_the_mean_eV": 0.22}, {"is_this_atom's": true, "share": 0.5, "neighbours": "3 Zr at 2.05 to 2.16 Å", "Bader_charge_e": -1.3, "shift_from_the_mean_eV": -0.22}]}], "structure_in_r²SCAN": {"shape": "One C lies on a 4-fold site of O, with 4 Zr at 2.12 to 2.17 Å and 3 O at 2.64 to 2.73 Å. The site of O that holds C is of kind 1 of 2, which has 4 Zr at 2.15 to 2.27 Å in the perfect crystal.", "largest_force_eV_per_Å": 0.03, "triplet_above_the_closed_shell_at_this_structure_and_k_point_eV": 2.89, "nearest_and_most_shifted_atoms": {"columns": "atom, x, y and z (Å from the defect's middle), Bader charge (e), and initial-state shift (eV; C 1s, O 1s and Zr 3d) from its own site in the perfect crystal, or for one of the defect's own atoms from its reference", "rows": ["C1 0.000 0.000 0.000 -1.78 -10.40", "Zr2 0.626 1.454 1.404 +2.49 -1.11", "Zr3 -1.534 -1.084 0.990 +2.49 -1.12", "Zr4 1.031 -1.487 -1.148 +2.52 -0.97", "Zr5 -1.099 1.019 -1.567 +2.50 -1.05", "O6 -2.466 -0.393 -0.870 -1.29 -0.56", "O7 -0.515 2.646 -0.215 -1.36 -0.47", "O8 0.452 -0.078 -2.696 -1.36 -0.41", "O9 -0.458 -0.067 2.729 -1.35 -0.39", "O10 -0.493 -2.762 -0.181 -1.36 -0.42", "O11 2.411 0.376 1.753 -1.31 -0.38", "O12 2.865 -0.494 -0.915 -1.30 -0.34", "O13 1.907 -2.296 0.709 -1.30 -0.40", "O14 -2.810 0.364 1.791 -1.31 -0.43", "O15 1.872 2.976 0.691 -1.31 -0.39", "O16 -0.935 2.609 2.441 -1.37 -0.37", "O17 2.285 -3.109 -1.922 -1.31 -0.54", "Zr18 -4.060 -1.574 -1.168 +2.64 -0.47"]}, "references": {"C_i(+4)": "One C lies between the sites, with 3 O at 1.28 to 1.29 Å and 3 Zr at 2.48 to 2.87 Å."}, "primitive_cell_Å": ["5.1534 0.0000 -0.0098", "0.0000 5.2249 0.0000", "-0.8617 0.0000 5.2606"], "supercell_matrix": [[-1, -2, -1], [1, -2, 1], [-2, 1, 1]], "nearest_image_Å": 12.5}, "run_times": ["r²SCAN relaxation in VASP, with core levels and a triplet's single point, 2 runs (144 to 145 atoms): 684 to 816 s each on 16 vCPUs (AMD EPYC).", "r²SCAN relaxation of the perfect cell in VASP, with core levels and Bader charges (144 atoms): 405 s on 16 vCPUs (AMD EPYC).", "r²SCAN single point in VASP, and its Bader charges in critic2, 3 runs (144 to 145 atoms): 269 to 344 s each on 16 vCPUs (AMD EPYC).", "r²SCAN single points without a core hole and with each, in VASP, from a semilocal warm-up, 4 runs (144 to 145 atoms): 577 to 816 s each on 16 vCPUs (AMD EPYC, Intel Xeon).", "HSE06 single point without a core hole, in VASP, from a semilocal warm-up, 3 runs (144 to 145 atoms): 1,219 to 1,571 s each on 16 vCPUs (AMD EPYC, Intel Xeon).", "HSE06 single point with a core hole, in VASP, from a semilocal warm-up, 7 runs (144 to 145 atoms): 771 to 1,860 s each on 16 vCPUs (AMD EPYC, Intel Xeon).", "PBEsol single points without a core hole and with each, in VASP, from a semilocal warm-up, 4 runs (144 to 145 atoms): 239 to 523 s each on 16 vCPUs (AMD EPYC).", "PBEsol single point without a core hole, in VASP, from a semilocal warm-up (144 atoms): 140 s on 16 vCPUs (AMD EPYC)."]}